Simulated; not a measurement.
{"formula": "Ba2PdPtIn4", "space_group": "Amm2", "property": "surface energy and work function", "of": {"face": "(0 1 0)", "termination": "Ba2PdPtIn4, with Ba2PdPtIn4 at 2.27 Å beneath it as cut"}, "method": {"name": "r²SCAN on a slab", "program": "dft", "known_error": "In our r²SCAN tests, work functions were 0.2 eV too low on average and up to 0.7 (37 faces of 16 crystals), and five elements' mean surface energies within 21% of measurement; compounds' are untested."}, "notes": ["The surface stress is rough: in our test on one face of a metal, it went from 0.8 to 1.9 N/m with the mesh and the thickness.", "The cut breaks 16.7 Ba–In (3.64 to 3.77 Å), 4.2 In–In (3.14 Å), 4.2 Pd–In (2.84 Å), 4.2 Pt–In (2.84 Å), 2.1 Ba–Pd (3.53 Å) and 2.1 Ba–Pt (3.51 Å) bonds per nm², for the two new faces together.", "The slab is bare and stoichiometric. A learned potential (PET-OMat) chose its cut and starting positions, from which r²SCAN relaxed it. A reconstruction may have been missed, and no other thickness was tried.", "The values leave out spin–orbit coupling."], "values": {"surface_energy_J_per_m2": 0.87, "work_function_eV": 3.51, "tensile_surface_stress_averaged_over_directions_N_per_m": 0.7, "outer_atoms_move_out_from_slab_middle_A": {"Ba": -0.08, "Pd": -0.21, "In": 0.05, "Pt": -0.25}}, "structure": {"cell": {"a": 8.077, "b": 4.546, "c": 11.853}, "sites": [["Ba", "2a", 0, 0, 0], ["Ba", "2b", 0.5, 0, 0.0973], ["Pd", "2a", 0, 0, 0.2722], ["Pt", "2b", 0.5, 0, 0.8229], ["In", "4c", 0.1933, 0, 0.7152], ["In", "4c", 0.3075, 0, 0.3804]], "relaxed_in": "r²SCAN", "starting_structure": "a calculated one from the Open Quantum Materials Database", "slab": {"atoms": 40, "thickness_A": 11.4, "surface_cell": {"a": 8.08, "b": 11.85, "gamma": 90.0}}}, "ground_state": {"method": "r²SCAN", "program": "dft", "energy_above_hull_meV_per_atom": 3, "magnetic_order": "none"}, "run_times": {"this_property": ["The learned potential PET-OMat, first guess at the structure, which DFT may not use (8 atoms): 11 s on 4 vCPUs (Intel Xeon).", "The learned potential PET-OMat, screening and relaxations of candidate slabs, 3 runs (at most 112 atoms): from 24 s (1 face) to 1.8 min (13 faces) on 16 vCPUs (Intel Xeon), summing to 2.6 min.", "r²SCAN relaxation in a fixed cell, 6 runs (cell with vacuum): from 29 s (16 atoms, 64 k-points, 5 steps) to 1.9 min (40 atoms, 20 k-points, 6 steps) on 16 vCPUs, summing to 7.2 min.", "r²SCAN single point, 11 runs: from 20 s (8 atoms, 1,296 k-points) to 83 s (48 atoms, 42 k-points, cell with vacuum) on 16 vCPUs, summing to 9.6 min.", "Together these used 5.2 vCPU-hours.", "These runs were for 6 cuts of its faces together."]}}